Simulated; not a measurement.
{"material": "amorphous Si₀.₆La₀.₄O₁.₈ on monolayer MoTe₂", "family": "amorphous insulators on monolayer channels", "design": {"channel": "MoTe2", "host": "Si", "guest": "La", "share": 0.4, "nitrogen": 0}, "what": "one periodic stack of amorphous Si₀.₆La₀.₄O₁.₈ and monolayer MoTe₂, with two interfaces", "formula": "La20Mo12H8O94Si30Te24", "method": "A stack is periodic, with one perfect trigonal prismatic sheet of 12 formula units between the two faces of a film of the insulator. The film was melted and quenched alone by the learned potential PET-MAD, with every mass set to 25 u, and four hydrogens on each face, which extra anions balance (two H₂O in an oxide). Restraints kept it within 21 Å, the anions apart, and each hydrogen on an anion near its face. That potential, with D3's dispersion, laid the sheet on the film and set the stack's height. Then r²SCAN+rVV10 relaxed its atoms for up to about eight steps at Γ, and r²SCAN at one other k-point lined up the sheet and the film's middle by the potentials at their atoms. The insulator's edges are medians over 6 cells of the glass alone, which PET-MAD quenched and r²SCAN relaxed. They are from PBE0 with 1/ε∞ of exact exchange, in one snapshot of PET-MAD's zero-point and 300 K vibrations. The sheet is cut from the 2H crystal, as r²SCAN+rVV10 relaxes that. Its edges are the free sheet's in HSE06, each moved as spin–orbit coupling moves r²SCAN's. The code is our DFT code, but for the crystal, the spin–orbit shifts and the glass's ε∞, which are VASP's.", "check_against_measurements": {"summary": "This method failed its check, against 20 barriers for holes by photoemission on MoS₂ and WS₂ of one or more layers. A change of insulator was 1.31 eV off (root mean square), where 0.5 was allowed and predicting no change gives 1.28. The values were 1.0 eV off, and the worst, one each of TiO₂ and ZnO, 2.5 eV. Three changes of channel on silica were 0.95 eV off, against 0.57. Six conduction edges by internal photoemission were from 0.4 eV too low to 1.4 eV too high. These figures are from before hydrogen was tethered to the anions in the melt. The channel's gap, which the barrier for electrons subtracts, is unchecked, as are the density, the permittivity and the bonds.", "properties": {}}, "caveats": ["The barriers rest on the dipoles of the film's faces, which the potential and the assumed amount of hydrogen set, and the standard errors leave that out. The potential feels no long-range field, and nothing keeps a film unpolarised. So a stack's barriers are for the film's middle, between faces whose own can differ by 2 eV. An insulator that is grown on a sheet may meet it quite differently, and its screening of the sheet's gap isn't included.", "A stack has a gap if r²SCAN gives it over 0.3 eV at its one k-point. The others are averaged in, and the mean is unsound if they are the majority.", "By our own rule, a cell is partly crystallised if its cations' strongest Bragg peak is over half a perfect crystal's. Glassy ones have 0.15 to 0.4 of it, and some lie between.", "The hybrid's gaps of these glasses can miss those of real films by about 2 eV either way. Silica's is 9.9 eV against a measured 8.9 (Afanas'ev and Stesmans, 2000).", "The quick quench leaves defects in some films, such as molecules of water, or silicon with under four anions."], "against_photoemission": "This very pair wasn't compared. In the check's SiO₂ on multilayer MoTe₂, the insulator's conduction edge over the channel's valence edge is 0.28 eV below one group's measured value. This design may miss by another amount.", "this_stack": {"electron_barrier_ev": 3.153, "hole_barrier_ev": 2.828, "r2scan_gap_at_one_k_point_ev": 1.494}, "mean_of_all_stacks": {"electron_barrier_ev": 2.613, "hole_barrier_ev": 3.368, "percent_with_a_gap": 100.0}, "partly_crystallised": false, "strongest_bragg_peak_of_the_cations": 0.15, "closest_pair_across_without_hydrogen": {"atoms": "Te–O", "angstrom": 3.06}, "hydrogens_on_no_anion": 0, "oxygens_with_two_or_more_hydrogens": 1, "silicons_with_under_four_anions": 0, "quench_ps": 14.1, "structure_from_learned_potential": {"lattice_angstrom": [[12.271, 0.0, 0.0], [-6.135, 10.627, 0.0], [0.0, 0.0, 26.242]], "sites_fractional": [["Mo", 0.1639, 0.6801, 0.0594], ["Te", 0.8291, 0.3502, 0.9933], ["Te", 0.8285, 0.3457, 0.1285], ["Mo", 0.3295, 0.0135, 0.0584], ["Te", 0.9935, 0.6778, 0.9933], ["Te", 0.9974, 0.6823, 0.1281], ["Mo", 0.162, 0.1774, 0.0591], ["Te", 0.8294, 0.8458, 0.9897], ["Te", 0.8298, 0.8467, 0.1271], ["Mo", 0.326, 0.5123, 0.0577], ["Te", 0.9955, 0.1803, 0.9918], ["Te", 0.9954, 0.1782, 0.1274], ["Mo", 0.4961, 0.8484, 0.058], ["Te", 0.16, 0.5135, 0.9899], ["Te", 0.1635, 0.5136, 0.1277], ["Mo", 0.4976, 0.3473, 0.0596], ["Te", 0.1628, 0.012, 0.9894], ["Te", 0.1633, 0.0132, 0.1273], ["Mo", 0.6634, 0.6805, 0.0588], ["Te", 0.3292, 0.3446, 0.992], ["Te", 0.3283, 0.3467, 0.1268], ["Mo", 0.8284, 0.0114, 0.0587], ["Te", 0.4964, 0.6811, 0.9907], ["Te", 0.4921, 0.6782, 0.1247], ["Mo", 0.6619, 0.1796, 0.0596], ["Te", 0.3288, 0.8458, 0.9898], ["Te", 0.3306, 0.8478, 0.1271], ["Mo", 0.8269, 0.5139, 0.0615], ["Te", 0.4967, 0.181, 0.9901], ["Te", 0.4951, 0.1794, 0.1274], ["Mo", 0.9962, 0.8482, 0.059], ["Te", 0.6638, 0.5137, 0.991], ["Te", 0.6604, 0.5152, 0.129], ["Mo", 0.9965, 0.3481, 0.06], ["Te", 0.6639, 0.0148, 0.9898], ["Te", 0.6625, 0.0118, 0.1271], ["O", 0.3592, 0.4939, 0.4007], ["Si", 0.5491, 0.2058, 0.5251], ["O", 0.4966, 0.8524, 0.7714], ["La", 0.3366, 0.2792, 0.8652], ["O", 0.8018, 0.5793, 0.454], ["Si", 0.881, 0.4094, 0.8397], ["Si", 0.5892, 0.9858, 0.8018], ["O", 0.428, 0.8129, 0.5173], ["O", 0.3126, 0.6155, 0.8186], ["O", 0.3039, 0.0822, 0.619], ["O", 0.1935, 0.4285, 0.7549], ["Si", 0.9415, 0.6425, 0.4808], ["Si", 0.8598, 0.2296, 0.5966], ["O", 0.0394, 0.7254, 0.4326], ["O", 0.0961, 0.716, 0.7091], ["Si", 0.4459, 0.0949, 0.6248], ["La", 0.0517, 0.415, 0.487], ["O", 0.4535, 0.3454, 0.3379], ["O", 0.5297, 0.5077, 0.4707], ["O", 0.3994, 0.5141, 0.8853], ["O", 0.8234, 0.8831, 0.4152], ["O", 0.0347, 0.6897, 0.8028], ["O", 0.2702, 0.1489, 0.7118], ["O", 0.5499, 0.7458, 0.3076], ["La", 0.2124, 0.978, 0.4166], ["O", 0.5355, 0.7166, 0.4241], ["O", 0.6088, 0.4947, 0.5774], ["O", 0.2268, 0.7838, 0.3721], ["O", 0.0134, 0.0618, 0.5666], ["La", 0.8265, 0.7868, 0.6801], ["O", 0.3644, 0.8274, 0.6898], ["O", 0.9462, 0.0547, 0.324], ["O", 0.8642, 0.313, 0.4245], ["La", 0.9355, 0.3993, 0.3419], ["O", 0.1631, 0.1387, 0.3801], ["O", 0.2522, 0.5554, 0.5231], ["O", 0.772, 0.7746, 0.3064], ["O", 0.9769, 0.7552, 0.6312], ["Si", 0.7597, 0.1735, 0.4064], ["Si", 0.2928, 0.1937, 0.6537], ["La", 0.3032, 0.7955, 0.8386], ["Si", 0.3324, 0.5514, 0.7686], ["O", 0.5732, 0.3372, 0.7447], ["La", 0.7089, 0.6711, 0.5292], ["O", 0.1398, 0.7547, 0.8912], ["La", 0.8574, 0.7136, 0.3705], ["O", 0.935, 0.5301, 0.8767], ["O", 0.49, 0.9961, 0.8383], ["Si", 0.4713, 0.7983, 0.7129], ["O", 0.6538, 0.7316, 0.8067], ["O", 0.6426, 0.5196, 0.8141], ["La", 0.6219, 0.4034, 0.6565], ["La", 0.0922, 0.078, 0.766], ["O", 0.7422, 0.0907, 0.6101], ["O", 0.424, 0.9232, 0.4345], ["La", 0.7345, 0.9438, 0.3431], ["O", 0.0476, 0.9071, 0.3524], ["Si", 0.0785, 0.1288, 0.5088], ["O", 0.194, 0.7876, 0.6177], ["O", 0.903, 0.2723, 0.5408], ["O", 0.3937, 0.6461, 0.7203], ["O", 0.2774, 0.5438, 0.308], ["O", 0.9963, 0.4006, 0.813], ["Si", 0.5032, 0.5735, 0.4211], ["Si", 0.6296, 0.384, 0.8007], ["O", 0.1399, 0.0431, 0.4933], ["O", 0.1737, 0.2023, 0.6328], ["O", 0.3956, 0.0736, 0.3735], ["O", 0.4987, 0.1407, 0.6801], ["Si", 0.005, 0.6823, 0.8641], ["O", 0.742, 0.7899, 0.6052], ["O", 0.8892, 0.94, 0.8389], ["La", 0.4015, 0.3978, 0.5444], ["La", 0.261, 0.3438, 0.3386], ["La", 0.6309, 0.8839, 0.5816], ["La", 0.931, 0.1452, 0.8633], ["O", 0.9768, 0.2074, 0.7637], ["O", 0.6961, 0.9624, 0.8305], ["O", 0.9587, 0.0952, 0.4726], ["O", 0.1237, 0.2153, 0.8519], ["O", 0.5137, 0.0595, 0.515], ["La", 0.6255, 0.3736, 0.4346], ["O", 0.9871, 0.5548, 0.5051], ["La", 0.4256, 0.1158, 0.7653], ["O", 0.2426, 0.8885, 0.7759], ["O", 0.6171, 0.1545, 0.4108], ["Si", 0.9152, 0.4441, 0.6701], ["O", 0.7469, 0.8969, 0.5091], ["Si", 0.3747, 0.6721, 0.5441], ["O", 0.7508, 0.047, 0.4321], ["O", 0.0181, 0.866, 0.7467], ["La", 0.1136, 0.9054, 0.5601], ["Si", 0.0939, 0.6671, 0.3866], ["Si", 0.3357, 0.8188, 0.6298], ["O", 0.6465, 0.7401, 0.2197], ["O", 0.9415, 0.7476, 0.5188], ["O", 0.9756, 0.3929, 0.7134], ["O", 0.827, 0.4957, 0.6891], ["O", 0.2649, 0.9024, 0.5057], ["O", 0.0517, 0.3091, 0.3192], ["O", 0.8201, 0.2761, 0.8741], ["O", 0.9822, 0.6175, 0.3443], ["O", 0.1722, 0.2767, 0.5142], ["O", 0.6042, 0.5663, 0.3795], ["O", 0.9738, 0.2225, 0.6289], ["O", 0.1589, 0.1044, 0.2831], ["O", 0.4399, 0.5111, 0.7804], ["O", 0.5442, 0.2088, 0.5881], ["Si", 0.5868, 0.468, 0.3307], ["Si", 0.4031, 0.9234, 0.4953], ["O", 0.5891, 0.5472, 0.2799], ["O", 0.9541, 0.0208, 0.6672], ["O", 0.7088, 0.4544, 0.3425], ["O", 0.7886, 0.1702, 0.3465], ["O", 0.5967, 0.8669, 0.6791], ["Si", 0.4916, 0.0262, 0.3872], ["Si", 0.8207, 0.9741, 0.4593], ["O", 0.2676, 0.1241, 0.8131], ["O", 0.6562, 0.0983, 0.7618], ["La", 0.789, 0.0839, 0.7009], ["O", 0.5261, 0.2796, 0.839], ["O", 0.0277, 0.5548, 0.6361], ["Si", 0.7601, 0.8803, 0.8056], ["O", 0.8313, 0.3214, 0.6338], ["O", 0.0998, 0.5416, 0.4026], ["O", 0.6487, 0.6099, 0.7193], ["O", 0.4937, 0.6506, 0.5489], ["Si", 0.0683, 0.0443, 0.3358], ["O", 0.4284, 0.9592, 0.6072], ["O", 0.4504, 0.2446, 0.501], ["O", 0.8012, 0.9248, 0.7476], ["Si", 0.5976, 0.5949, 0.7763], ["O", 0.6825, 0.3049, 0.5027], ["Si", 0.0247, 0.1233, 0.623], ["O", 0.9071, 0.7298, 0.8783], ["O", 0.7695, 0.398, 0.8051], ["O", 0.3666, 0.7188, 0.6039], ["Si", 0.0977, 0.7971, 0.758], ["Si", 0.0402, 0.36, 0.76], ["Si", 0.0615, 0.6974, 0.6495], ["O", 0.4085, 0.3261, 0.6368], ["Si", 0.6349, 0.6974, 0.2799], ["La", 0.3841, 0.7156, 0.3673], ["O", 0.5305, 0.9472, 0.3501], ["H", 0.2296, 0.0907, 0.2825], ["H", 0.6057, 0.7889, 0.215], ["H", 0.2717, 0.5594, 0.2725], ["H", 0.9971, 0.2163, 0.3188], ["H", 0.7385, 0.2505, 0.8888], ["H", 0.4888, 0.5733, 0.885], ["H", 0.9133, 0.8059, 0.8639], ["H", 0.3634, 0.5539, 0.8627]]}, "structure_after_r2scan": {"lattice_angstrom": [[12.271, 0.0, 0.0], [-6.135, 10.627, 0.0], [0.0, 0.0, 26.242]], "sites_fractional": [["Mo", 0.1622, 0.7205, 0.0569], ["Te", 0.8094, 0.3875, 0.9867], ["Te", 0.8117, 0.3872, 0.129], ["Mo", 0.2942, 0.0378, 0.0567], ["Te", 0.9786, 0.7203, 0.9963], ["Te", 0.9796, 0.7215, 0.1198], ["Mo", 0.1604, 0.219, 0.0572], ["Te", 0.8108, 0.8867, 0.985], ["Te", 0.8096, 0.8856, 0.1288], ["Mo", 0.2937, 0.5364, 0.0558], ["Te", 0.9779, 0.2199, 0.9959], ["Te", 0.9778, 0.2199, 0.1198], ["Mo", 0.479, 0.9059, 0.0568], ["Te", 0.1438, 0.554, 0.9844], ["Te", 0.1453, 0.5534, 0.1282], ["Mo", 0.4783, 0.4032, 0.0567], ["Te", 0.1432, 0.0527, 0.9847], ["Te", 0.1438, 0.0531, 0.129], ["Mo", 0.6594, 0.7206, 0.0565], ["Te", 0.3101, 0.3839, 0.9856], ["Te", 0.3117, 0.3875, 0.1283], ["Mo", 0.7947, 0.0372, 0.0571], ["Te", 0.4771, 0.7228, 0.994], ["Te", 0.4753, 0.7215, 0.117], ["Mo", 0.6602, 0.22, 0.0576], ["Te", 0.3127, 0.8885, 0.9855], ["Te", 0.3117, 0.8882, 0.1285], ["Mo", 0.7959, 0.5384, 0.0578], ["Te", 0.4775, 0.2203, 0.9945], ["Te", 0.477, 0.2203, 0.1193], ["Mo", 0.9772, 0.9032, 0.0571], ["Te", 0.6464, 0.5542, 0.9854], ["Te", 0.6444, 0.5543, 0.1284], ["Mo", 0.978, 0.4034, 0.0569], ["Te", 0.6453, 0.0551, 0.9854], ["Te", 0.645, 0.0534, 0.1291], ["O", 0.3572, 0.4785, 0.3993], ["Si", 0.5521, 0.1938, 0.5259], ["O", 0.5057, 0.8516, 0.7737], ["La", 0.3576, 0.3149, 0.8551], ["O", 0.798, 0.5653, 0.4544], ["Si", 0.8843, 0.4033, 0.8397], ["Si", 0.5977, 0.9852, 0.804], ["O", 0.4263, 0.7984, 0.5206], ["O", 0.3206, 0.6185, 0.8207], ["O", 0.3138, 0.0692, 0.6159], ["O", 0.2024, 0.4293, 0.7567], ["Si", 0.9377, 0.6278, 0.4812], ["Si", 0.8665, 0.2207, 0.5977], ["O", 0.0348, 0.7113, 0.433], ["O", 0.1091, 0.7125, 0.7112], ["Si", 0.4556, 0.0834, 0.6251], ["La", 0.0572, 0.4063, 0.4904], ["O", 0.466, 0.3285, 0.3541], ["O", 0.5229, 0.4924, 0.4724], ["O", 0.4572, 0.5585, 0.8876], ["O", 0.8203, 0.8629, 0.4124], ["O", 0.0407, 0.6793, 0.8041], ["O", 0.2661, 0.1235, 0.7073], ["O", 0.5306, 0.7256, 0.3071], ["La", 0.2115, 0.9635, 0.415], ["O", 0.5227, 0.7008, 0.4293], ["O", 0.6133, 0.4836, 0.5783], ["O", 0.2278, 0.7793, 0.3757], ["O", 0.0099, 0.047, 0.5664], ["La", 0.8295, 0.7786, 0.6802], ["O", 0.3711, 0.822, 0.6925], ["O", 0.9417, 0.0215, 0.3162], ["O", 0.8905, 0.2987, 0.4226], ["La", 0.984, 0.3913, 0.3414], ["O", 0.1597, 0.1205, 0.374], ["O", 0.26, 0.5367, 0.5291], ["O", 0.7483, 0.7386, 0.3027], ["O", 0.9863, 0.7494, 0.6336], ["Si", 0.7774, 0.165, 0.4028], ["Si", 0.2975, 0.1769, 0.6504], ["La", 0.3107, 0.7958, 0.843], ["Si", 0.3397, 0.5532, 0.7711], ["O", 0.5763, 0.3351, 0.744], ["La", 0.7096, 0.6597, 0.5287], ["O", 0.1395, 0.7463, 0.8933], ["La", 0.8549, 0.6915, 0.367], ["O", 0.9346, 0.5215, 0.8781], ["O", 0.4987, 0.9952, 0.841], ["Si", 0.4813, 0.7973, 0.7153], ["O", 0.6633, 0.7308, 0.8136], ["O", 0.6424, 0.5111, 0.8169], ["La", 0.6306, 0.389, 0.6531], ["La", 0.0893, 0.0633, 0.7602], ["O", 0.75, 0.0823, 0.613], ["O", 0.444, 0.9102, 0.4355], ["La", 0.7334, 0.9266, 0.34], ["O", 0.0495, 0.8859, 0.3487], ["Si", 0.0772, 0.1125, 0.5087], ["O", 0.2031, 0.7801, 0.619], ["O", 0.9028, 0.2584, 0.541], ["O", 0.4068, 0.6448, 0.7227], ["O", 0.2309, 0.5228, 0.3146], ["O", 0.003, 0.4003, 0.8135], ["Si", 0.4978, 0.5608, 0.4234], ["Si", 0.6345, 0.3785, 0.8], ["O", 0.1424, 0.0295, 0.4939], ["O", 0.1821, 0.1897, 0.6274], ["O", 0.4067, 0.0663, 0.3811], ["O", 0.5028, 0.1297, 0.6811], ["Si", 0.0067, 0.6732, 0.8648], ["O", 0.7477, 0.7832, 0.6054], ["O", 0.9018, 0.9432, 0.8403], ["La", 0.3993, 0.3855, 0.5466], ["La", 0.2716, 0.3249, 0.3381], ["La", 0.6373, 0.8771, 0.5812], ["La", 0.9499, 0.151, 0.8657], ["O", 0.9906, 0.2048, 0.7679], ["O", 0.7056, 0.9627, 0.8327], ["O", 0.9602, 0.0751, 0.4704], ["O", 0.1466, 0.2464, 0.865], ["O", 0.5123, 0.0463, 0.5159], ["La", 0.6195, 0.3572, 0.4342], ["O", 0.9841, 0.5406, 0.5054], ["La", 0.426, 0.1136, 0.7652], ["O", 0.2436, 0.8883, 0.7806], ["O", 0.6357, 0.1491, 0.4081], ["Si", 0.922, 0.4363, 0.6714], ["O", 0.746, 0.8822, 0.5068], ["Si", 0.3803, 0.6597, 0.548], ["O", 0.7568, 0.0323, 0.428], ["O", 0.0169, 0.8515, 0.7483], ["La", 0.1184, 0.89, 0.5587], ["Si", 0.0974, 0.6561, 0.3898], ["Si", 0.3441, 0.8098, 0.6321], ["O", 0.6086, 0.692, 0.2181], ["O", 0.9406, 0.7332, 0.5201], ["O", 0.9796, 0.3808, 0.7145], ["O", 0.833, 0.4871, 0.6903], ["O", 0.2669, 0.8866, 0.5017], ["O", 0.0666, 0.2715, 0.3112], ["O", 0.8226, 0.2679, 0.8728], ["O", 0.9892, 0.5944, 0.3464], ["O", 0.1703, 0.2609, 0.5138], ["O", 0.604, 0.563, 0.3827], ["O", 0.9836, 0.216, 0.6287], ["O", 0.1603, 0.0772, 0.2777], ["O", 0.4452, 0.5102, 0.7854], ["O", 0.5574, 0.1973, 0.5891], ["Si", 0.5824, 0.4594, 0.3362], ["Si", 0.407, 0.9093, 0.4948], ["O", 0.5424, 0.5124, 0.2861], ["O", 0.9658, 0.0173, 0.6694], ["O", 0.7156, 0.4662, 0.3395], ["O", 0.8081, 0.1617, 0.3432], ["O", 0.6061, 0.8667, 0.6811], ["Si", 0.5051, 0.0183, 0.3892], ["Si", 0.8212, 0.9563, 0.4564], ["O", 0.2734, 0.1506, 0.8064], ["O", 0.665, 0.0975, 0.764], ["La", 0.7939, 0.0799, 0.7027], ["O", 0.5318, 0.2723, 0.8381], ["O", 0.0365, 0.5484, 0.6388], ["Si", 0.7701, 0.8808, 0.8085], ["O", 0.8392, 0.3141, 0.6346], ["O", 0.1209, 0.5423, 0.4087], ["O", 0.6568, 0.6164, 0.7245], ["O", 0.5023, 0.6433, 0.552], ["Si", 0.0681, 0.0207, 0.33], ["O", 0.4405, 0.9482, 0.6086], ["O", 0.4517, 0.2343, 0.5057], ["O", 0.8088, 0.9199, 0.7498], ["Si", 0.6051, 0.5961, 0.7811], ["O", 0.6827, 0.2894, 0.5004], ["Si", 0.0308, 0.1138, 0.6222], ["O", 0.9072, 0.7208, 0.8762], ["O", 0.7752, 0.3949, 0.8042], ["O", 0.3726, 0.7068, 0.6078], ["Si", 0.1025, 0.7889, 0.7601], ["Si", 0.0487, 0.3567, 0.762], ["Si", 0.0713, 0.6917, 0.6517], ["O", 0.415, 0.3114, 0.6375], ["Si", 0.6073, 0.6673, 0.2801], ["La", 0.3788, 0.7052, 0.3711], ["O", 0.535, 0.9388, 0.3486], ["H", 0.2247, 0.0541, 0.2765], ["H", 0.5511, 0.7221, 0.2105], ["H", 0.2448, 0.5419, 0.2787], ["H", 0.0038, 0.18, 0.3117], ["H", 0.7329, 0.2297, 0.8784], ["H", 0.5443, 0.618, 0.88], ["H", 0.9222, 0.8018, 0.8638], ["H", 0.4092, 0.5845, 0.8657]]}, "definitions": "The barrier for holes is the channel's valence edge less the insulator's, and that for electrons is the insulator's conduction edge less the channel's. By our own rule, the glass's valence edge passes over one filled level for every 20 anions, which in oxides usually puts it 0.2 to 0.7 eV under the highest, and with nitrogen can put it further. Its conduction edge passes over up to as many empty levels that are spread over fewer than ten atoms.", "run_times": ["r²SCAN and HSE06 on the channel in our DFT code, 2 runs (3 to 12 atoms): 17 to 235 s each on 16 vCPUs (AMD EPYC, Intel Xeon).", "melt, quench and vibrations of the glass with PET-MAD, 6 runs (112 atoms): 1,949 to 2,708 s each on 4 vCPUs (AMD EPYC).", "r²SCAN relaxation of the glass in our DFT code, 6 runs (112 atoms): 209 to 543 s each on 16 vCPUs (AMD EPYC).", "levels of the glass in our DFT code, once with HSE06 and twice with dielectric-dependent PBE0, 6 runs (112 atoms): 307 to 638 s each on 16 vCPUs (AMD EPYC).", "melt and quench of the film with PET-MAD, 16 runs (152 atoms): 1,329 to 2,670 s each on 4 vCPUs (AMD EPYC, Intel Xeon).", "relaxation of the sheet on the film with PET-MAD and D3, 16 runs (188 atoms): 580 to 954 s each on 4 vCPUs (AMD EPYC).", "r²SCAN+rVV10 relaxation of the stack in our DFT code, 16 runs (188 atoms): 109 to 526 s each on 16 vCPUs (AMD EPYC, Intel Xeon)."]}